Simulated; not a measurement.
{"formula": "TaRuRh2", "space_group": "P4/mmm", "property": "orbital make-up of the electronic states", "method": {"name": "r²SCAN, with Löwdin's projections of the states", "program": "our DFT code", "known_error": "In our tests on 61 crystals, our DFT code and VASP agreed within 0.05 eV on a centre and 1 point on a share nine times in ten, but another choice of orbitals often changes a share by 10 to 60% of itself, and typically moves a centre by 0.1 eV, or by 0.3 for an early metal's d and 0.7 for a metal's p."}, "notes": ["Our DFT code projects the states on free atoms' orbitals, made orthogonal by Löwdin's method, and our own script averages over energy, so counts and shares are approximate.", "A shell's centre is the mean energy of the middle 80% of its filled states, over all its element's atoms, and its marks are the means around their 10% and 90% points. Its count includes its share of the bonds, so a formally empty shell has one too.", "Energies are from the Fermi level, and states are counted down to −12 eV, or −17 for Ta 5d. A shell may have gaps between its marks, so its centre is a mean and needn't be a level. Weight in a distant band can pull a mark far out, and the centre too.", "Densities of states are of both spins, and are converged to about 5%, except beside narrow peaks and in dips. Those at the Fermi level are averaged over about 0.1 eV, so beside a steep edge they take in its tail.", "The rest of the states lies in shells that aren't named, such as most elements' outer s, or in no orbital, as between the atoms. Most metals' empty p shells aren't projected on, so their neighbours' counts and shares take in part of that weight.", "These states are calculated without spin–orbit coupling, which would split Ta 5d."], "structure": {"cell": {"a": 3.848, "c": 3.9}, "sites": [["Ta", "1a", 0, 0, 0], ["Ru", "1c", 0.5, 0.5, 0], ["Rh", "2e", 0, 0.5, 0.5]], "relaxed_in": "r²SCAN", "starting_structure": "a calculated one from the Alexandria database"}, "values": {"filled_shells": {"Ta 5d": {"electrons_per_atom": 3.7, "centre_eV": -3.08, "lower_mark_eV": -5.3, "upper_mark_eV": -0.7}, "Ru 4d": {"electrons_per_atom": 7.3, "centre_eV": -2.56, "lower_mark_eV": -5.1, "upper_mark_eV": -0.5}, "Rh 4d": {"electrons_per_atom": 8.2, "centre_eV": -3.03, "lower_mark_eV": -5.1, "upper_mark_eV": -0.9}}, "states_at_the_fermi_level_per_eV_per_atom": 0.75, "mean_states_per_eV_per_atom_in_ranges_from_the_fermi_level": {"−1.5 to 0 eV": 1.15, "−0.3 to 0 eV": 0.85, "0 to 0.3 eV": 0.59, "0 to 1.5 eV": 0.48}, "shares_at_the_fermi_level_percent": {"Ru 4d": 41, "Rh 4d": 35, "Ta 5d": 11, "the rest": 12}, "states_at_the_fermi_level_per_eV_per_atom_of_its_element": {"Ta 5d": 0.32, "Ru 4d": 1.24, "Rh 4d": 0.53}}, "ground_state": {"method": "r²SCAN", "program": "our DFT code", "energy_above_hull_meV_per_atom": 19, "magnetic_order": "none"}, "notes_on_the_results": {"notes": ["Within 1.5 eV of the Fermi level the density of states, per eV and atom and averaged over about 0.1 eV, is highest (1.36) at −1.10 eV. Within 1.5 eV of the Fermi level it is lowest (0.17) at +1.45 eV."]}, "run_times": {"this_property": ["Our DFT code, r²SCAN single point with density of states (4 atoms, 9×9×9 k-mesh, 17×17×17 k-mesh for the density of states): 20 s on 4 vCPUs (AMD EPYC)."]}}